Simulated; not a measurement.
{"step": "CNH2* → CNH* + H*", "face": "RuAl(110)", "about": "Part of a network of reactions for the thermal atomic layer deposition of RuAl on itself. The slab was cut from the crystal at rev-vdW-DF2's lattice (a = 2.993 Å), and is 6.3 Å thick, with its lowest 50% of atoms held and Al and Ru outermost. In rev-vdW-DF2 its surface energy is 42% above that of the lowest face that was tried, (100), at chemical potentials midway between those of the film's equilibria with its two neighbouring solids. In rev-vdW-DF2's tests of this slab with Cl, CO and an adatom, a finer k-mesh than the energies' moved an energy of adsorption by up to 0.007 eV (0.4%), a wider cell (where the site was the same) by 0.01 eV (0.6%), and more held layers by 0.05 eV (2.7%), where the percentages are of those energies' mean size. The clean slab has no moment in rev-vdW-DF2, but r²SCAN+rVV10 has a magnetic state that is 1 meV an atom lower, which isn't used.", "method": "Plane-wave PAW DFT in our DFT code. rev-vdW-DF2 made the structures and vibrations, from starts that learned potentials proposed, and r²SCAN+rVV10, optB88-vdW and RPBE are single points on those structures. optB88-vdW is close kin to rev-vdW-DF2, so their agreement shows little, and RPBE has no dispersion, so it binds large fragments too weakly. A star marks what is adsorbed. Each fragment is alone in its cell on a clean face, where a film that grows is crowded and rough. Energies are electronic, with no zero-point energy unless they say so. The slab is Al32Ru32, with its lowest 32 atoms held, in a cell of 1.01 nm² by 22.5 Å, with a dipole correction. Its k-mesh is 2×2 shifted for structures and 3×3 for energies, which are extrapolated from a Gaussian smearing of 0.2 eV. Each energy had a search for lower electronic states. rev-vdW-DF2's also tested for a magnet, and the other methods have spin only where it found one. Wavenumbers are with the slab held still, so by the reduced mass the stretch of a bond to one of its atoms is too low, by up to about half where that atom is much the lighter. Reactants and products are each at their lowest found, and apart, from runs that aren't among those timed here. Atoms count as bonded within 1.22 times the sum of their covalent radii plus 0.1 Å, and hollows of different stacking aren't told apart.", "search": "The learned potential PET-MAD began 18 scans and 40 guesses with the bonds half made, and refined the lowest, which it also tried at 24 other places. Another learned potential climbed from 32 copies of the lowest tops. DFT tried 2 of the lowest paths, and a lower one may exist. Moves between sites and conformers are taken to be faster than the step. One calculator jumped between all these structures, which is the likely cause of any warning on its trajectory's energy.", "known_errors": ["Against 15 barriers of small molecules on Ru, Rh, Ir and NiAl, derived from measurements (three are those of functionals that match molecular beams, one of them RPBE), the mean absolute error was 0.41 eV (46% of the mean size) in rev-vdW-DF2, 0.50 (55%) in r²SCAN+rVV10, 0.35 (39%) in optB88-vdW and 0.16 (18%) in RPBE. On average rev-vdW-DF2 put the 7 from the gas 0.56 eV (77%) too low, the 5 splittings on the surface 0.29 eV (31%) too low and the 3 recombinations 0.28 eV (22%) too high. In rev-vdW-DF2, 29 differences between them of over 0.2 eV (0.87 on average) were 58% off, and 86% had the right sign. So rev-vdW-DF2 missed our pass mark (0.2 eV and 25%, with differences under 50% off and 85% right in sign). RPBE met it. Trends between faces are barely tested. No measured case had a halogen, a precursor or a large ligand, or was on Mo or a silicide.", "A random 162 steps were searched again on PET-MAD alone, about three times as hard and from another seed. In rev-vdW-DF2 its top was over 0.1 eV lower (about 14% of a typical barrier) in 24, and that much higher in 11. Only 10 of the lower ones were converged saddles that lead to the products, and those were at most 0.5 eV lower.", "As a test of the program alone, VASP made r²SCAN+rVV10 single points on the same structures for 1099 steps of smaller fragments without spin. Its barriers differed from our DFT code's by a mean 0.004 eV (0.6% of their mean size), and by at most 0.03."], "outcome": "The top is a saddle that was converged on DFT's forces, with a negative curvature along its mode. DFT relaxations from its two sides gave the structures before and after it. Those could stop at 0.05 eV/Å, so either may be a shelf and no true minimum.", "top_above_the_reactants_eV": {"rev-vdW-DF2": 1.33, "r²SCAN+rVV10": 1.34, "optB88-vdW": 1.37, "RPBE": 1.41, "range": "0.08 eV, 6% of their mean size (0.04 eV without RPBE)"}, "reaction_energy_eV": {"rev-vdW-DF2": 0.07, "r²SCAN+rVV10": -0.02, "optB88-vdW": 0.09, "RPBE": 0.17, "range": "0.19 eV, of values near zero (0.11 eV without RPBE)", "signs": "too near zero to tell"}, "rates": {"about": "By transition-state theory, at kT/h over the highest in free energy of the top and the two sides, with no tunnelling, diffusion or count of equivalent paths. Where two fragments meet, a constant is per site, and is to be multiplied by both coverages. The adsorbate's atoms vibrate harmonically on a rigid slab, with imaginary modes and those under 50 cm⁻¹ raised to that, which understates the entropy of what is loosely bound.", "°C": [200, 300, 400], "forward": {"rev-vdW-DF2_zero_point_change_to_the_top_eV": -0.2, "rev-vdW-DF2_prefactor_over_the_top_at_300_°C_per_s": "7.7e+12", "log10_rate_constant_per_s": {"rev-vdW-DF2": [0.8, 3.0, 4.5], "r²SCAN+rVV10": [0.7, 2.8, 4.4], "optB88-vdW": [0.3, 2.6, 4.2], "RPBE": [-0.1, 2.2, 3.9], "range": [0.9, 0.8, 0.6], "range_without_RPBE": [0.5, 0.4, 0.3]}}, "backward": {"rev-vdW-DF2_zero_point_change_to_the_top_eV": -0.02, "rev-vdW-DF2_prefactor_over_the_top_at_300_°C_per_s": "5.0e+12", "log10_rate_constant_per_s": {"rev-vdW-DF2": [-0.6, 1.7, 3.4], "r²SCAN+rVV10": [-1.6, 0.9, 2.7], "optB88-vdW": [-0.8, 1.5, 3.2], "RPBE": [-0.4, 1.9, 3.5], "range": [1.2, 1.0, 0.8], "range_without_RPBE": [1.0, 0.8, 0.7]}}}, "in_rev-vdW-DF2": {"apart": {"CNH2*": "C to 1 Al and 2 Ru", "CNH*": "C to 2 Ru; N to 1 Ru", "H*": "H to 2 Ru"}, "along_the_path": {"before": {"eV_against_the_top_on_the_structures_mesh": -1.32, "parting_N2–H3_Å": 1.02, "bonded": "C to 1 Al and 2 Ru"}, "top": {"eV_against_the_top_on_the_structures_mesh": 0.0, "parting_N2–H3_Å": 1.46, "bonded": "C to 2 Ru; N to 1 Ru; H to 1 Ru"}, "after": {"eV_against_the_top_on_the_structures_mesh": -1.14, "parting_N2–H3_Å": 2.7, "bonded": "C to 2 Ru; N to 1 Ru; H to 2 Ru"}}, "at_the_top": {"bonds_to_the_slab_Å": {"C1–Ru(s)": [1.88, 2.11], "N2–Ru(s)": [2.34], "H3–Ru(s)": [1.73]}, "own_bonds_Å": {"C1–N2": 1.31, "N2–H4": 1.03}, "bader_charge_e": -0.52, "bader_charges_e": {"C1": 0.04, "N2": -1.06, "H3": 0.09, "H4": 0.41}, "work_function_eV": {"clean": 4.91, "with_it": 4.55}, "d_band_centre_of_the_bonded_atoms_when_clean_eV": -0.83, "largest_move_of_a_slab_atom_Å": 0.16, "wavenumbers_cm-1": "1140i 84 215 246 343 426 462 670 1042 1403 1625 3320", "structure_Å": "C1 0.00 0.00 1.43; N2 -0.59 -0.73 2.35; H3 -1.50 -1.67 1.72; H4 0.01 -1.26 2.99; Ru(s) 0.83 1.03 0.10; Ru(s) -0.88 -1.40 0.13"}}, "run_times": ["a search for a fragment's poses with the learned potential PET-MAD (68 atoms): 240 s on 16 vCPUs (Intel Xeon).", "a search for a step's saddles with the learned potential PET-MAD (68 atoms): 304 s on 16 vCPUs (AMD EPYC).", "rev-vdW-DF2 search for a saddle and its ends in our DFT code, with the learned potential PET-MAD choosing the steps (68 atoms): 863 s on 16 vCPUs (Intel Xeon).", "rev-vdW-DF2 relaxation of a slab in our DFT code (64 atoms): 22 s on 16 vCPUs (AMD EPYC).", "rev-vdW-DF2 single point on a slab in our DFT code, with a search for lower electronic states, 3 runs (64 to 68 atoms): 40 to 566 s each on 16 vCPUs (Intel Xeon).", "r²SCAN+rVV10 single point on a slab in our DFT code, with a search for lower electronic states, 2 runs (64 to 68 atoms): 60 to 176 s each on 16 vCPUs (AMD EPYC, Intel Xeon).", "optB88-vdW single point on a slab in our DFT code, with a search for lower electronic states, 2 runs (64 to 68 atoms): 61 to 90 s each on 16 vCPUs (Intel Xeon).", "RPBE single point on a slab in our DFT code, with a search for lower electronic states, 2 runs (64 to 68 atoms): 22 to 30 s each on 16 vCPUs (Intel Xeon).", "searches for saddles and their ends with a learned potential, and not DFT (68 atoms): 18 s on one shared H100.", "rev-vdW-DF2 force constants of an adsorbate by finite differences in our DFT code (68 atoms): 293 s on 16 vCPUs (AMD EPYC)."]}